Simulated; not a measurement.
{"formula": "MgB2", "space_group": "P6/mmm", "property": "lattice thermal conductivity", "of": {"temperature_K": 300}, "method": {"name": "the phonons' Boltzmann equation with three-phonon, four-phonon and isotope scattering but none by electrons, and wave-like tunnelling between branches, on forces from r²SCAN", "program": "The DFT code, phono3py 4.13 and FourPhonon 1.3, with our own scripts for the force constants", "known_error": "In our test on six metals, against the lattice's part in published calculations that have the electrons' scattering, three came within 15% and three were about 2 to 4 times too high, and four carbides and nitrides that we checked for their high values were 4 to 9 times too high."}, "notes": ["The conductivity is a mean over directions, for the perfect lattice as it is at 0 K, whether or not that survives to this temperature.", "The force constants were fitted to the forces in 78 randomly displaced supercells, without the long-range forces of Born charges, which need a gap.", "In r²SCAN the crystal has no gap, or one of under 0.1 eV. Heat that electrons carry, which is most of a good metal's, is left out, and so is their scattering of phonons. In our test, InAs, InSb and black phosphorus, whose calculated gaps are under 0.1 eV, came within 13% of their measured conductivities. Cu, TiC and θ-TaN came within 15% of the lattice's part in published calculations that have that scattering, but W was 4 times as high. Al was about 2 to 3.5 times as high as published even without it.", "The strongest bonds set the cubic forces' share, which says little of a loosely held atom.", "The carriers' medians are weighted by the heat that each mode carries, and that of the free path needn't be the product of the other two. These medians follow whichever modes still carry the heat, so more scattering can raise them.", "The carriers' speed along a direction is only its part that way, and the figures that name no direction are of the mean.", "Branches are counted from the lowest at each wavevector.", "The phonons' mesh has 6,137 wavevectors, and a listed mode's share of the heat is that of all its equivalent wavevectors together. The modes nearest Γ also stand for the longer waves that the mesh misses, so their shares, and those of the lowest frequencies, depend on the mesh.", "The grains' walls are taken to scatter every phonon.", "The heat capacity and the diffusivity too are the vibrations' alone.", "The supercells' electrons are smeared by 0.2 eV, which weakens any anomaly that comes from the Fermi surface.", "Wavevectors q are in the reciprocal axes of the conventional cell."], "structure": {"cell": {"a": 3.068, "c": 3.514}, "sites": [["Mg", "1a", 0, 0, 0], ["B", "2d", "1/3", "2/3", 0.5]], "relaxed_in": "r²SCAN", "starting_structure": "a measured one from the Crystallography Open Database"}, "values": {"conductivity_W_per_m_K": 50, "conductivity_by_axis_W_per_m_K": {"a": 61, "b": 61, "c": 27}, "isotopically_pure_conductivity_W_per_m_K": 61, "conductivity_in_100_nm_grains_W_per_m_K": 31, "lattice_thermal_diffusivity_mm2_per_s": 18, "isochoric_heat_capacity_MJ_per_m3_K": 2.8, "heat_carriers": {"median_free_path_nm": 28, "median_speed_km_per_s": 7.0, "median_lifetime_ps": 5.0, "percent_of_heat_capacity_that_carries_half_the_heat": 3.6}, "heat_carriers_along_the_best_direction": {"median_speed_km_per_s": 5.6, "median_lifetime_ps": 4.1, "percent_of_heat_capacity_that_carries_half_the_heat": 3.1}, "heat_carriers_along_the_worst_direction": {"median_speed_km_per_s": 5.3, "median_lifetime_ps": 14, "percent_of_heat_capacity_that_carries_half_the_heat": 0.41}, "frequency_below_which_heat_is_carried_cm-1": {"50%": 207, "90%": 581}, "percent_of_heat_by_frequency_cm-1": {"0 to 100": 23, "100 to 200": 25, "200 to 300": 16, "300 to 400": 8, "400 to 500": 10, "500 to 600": 10, "600 to 700": 6, "over 700": 2}, "percent_of_heat_by_branch": {"1": 17, "2": 22, "3": 26, "4": 7, "5": 11, "6": 11, "7 to 9": 7}, "modes_that_carry_the_most_heat": [{"branch": 3, "at": "q = (1/19, 0, 0)", "equivalent_wavevectors": 6, "frequency_cm-1": 85, "speed_km_per_s": 12, "lifetime_ps": 63, "percent_of_heat": 5.2}, {"branch": 3, "at": "q = (1/19, 0, 1/17)", "equivalent_wavevectors": 12, "frequency_cm-1": 92, "speed_km_per_s": 12, "lifetime_ps": 33, "percent_of_heat": 3.8}, {"branch": 3, "at": "q = (0, 0, 1/17)", "equivalent_wavevectors": 2, "frequency_cm-1": 57, "speed_km_per_s": 10, "lifetime_ps": 150, "percent_of_heat": 2.4}, {"branch": 2, "at": "q = (1/19, 0, 2/17)", "equivalent_wavevectors": 12, "frequency_cm-1": 94, "speed_km_per_s": 7.8, "lifetime_ps": 47, "percent_of_heat": 2.0}, {"branch": 1, "at": "q = (1/19, 0, 1/17)", "equivalent_wavevectors": 12, "frequency_cm-1": 63, "speed_km_per_s": 7.9, "lifetime_ps": 36, "percent_of_heat": 2.0}, {"branch": 2, "at": "q = (1/19, 0, 0)", "equivalent_wavevectors": 6, "frequency_cm-1": 56, "speed_km_per_s": 8.4, "lifetime_ps": 52, "percent_of_heat": 1.9}, {"branch": 2, "at": "q = (1/19, 1/19, 1/17)", "equivalent_wavevectors": 12, "frequency_cm-1": 101, "speed_km_per_s": 7.8, "lifetime_ps": 33, "percent_of_heat": 1.4}, {"branch": 3, "at": "q = (1/19, 1/19, 1/17)", "equivalent_wavevectors": 12, "frequency_cm-1": 145, "speed_km_per_s": 11, "lifetime_ps": 16, "percent_of_heat": 1.3}], "heat_capacity_weighted_anharmonic_linewidth_percent_of_frequency": 0.55, "cubic_forces_at_classical_thermal_displacements_percent_of_harmonic": 14, "four_phonon_percent_of_heat_carrying_phonons_scattering": 4, "tunnelling_percent_of_conductivity": 0}, "ground_state": {"method": "r²SCAN", "program": "dft", "energy_above_hull_meV_per_atom": 0, "magnetic_order": "none"}, "notes_on_the_results": {"notes": ["The conductivity would be 4% higher without four-phonon scattering, and 5% lower in the relaxation-time approximation.", "Our own correction for the longest sound waves, which phono3py's mesh samples poorly, gives 8% of the conductivity.", "A separate calculation of its harmonic spectrum, by frozen waves, found no imaginary mode at its own wavevectors."]}, "run_times": {"this_property": ["Drawing of randomly displaced supercells: 1 s on 4 vCPUs (AMD EPYC).", "r²SCAN single point, 82 runs: from 5 s (30 atoms, 60 k-points) to 41 s (24 atoms, 210 k-points) on 16 vCPUs, summing to 19 min.", "phono3py and FourPhonon, phonon Boltzmann transport with three-phonon scattering and randomly sampled four-phonon processes, after a fit of force constants to given forces (3 atoms, 6,137 three-phonon q-points): 6.3 min on 16 vCPUs (Intel Xeon).", "Together these used 6.7 vCPU-hours."]}}